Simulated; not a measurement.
{"formula": "Sr2Pd6AuSb", "space_group": "C2/m", "property": "plasma frequency and Fermi velocity", "method": {"name": "r²SCAN", "program": "The DFT code and BoltzTraP2 26.3.1", "known_error": "In our tests on 28 metals, its plasma frequencies missed the measured ones by 13% in the median and were mostly too high, most of all in the magnets Fe and FeSn, at 1.7 and 2.6 times the measured."}, "notes": ["BoltzTraP2 interpolated the bands from 713 irreducible k-points. The sums over the Fermi surface are at 300 K, without spin–orbit coupling. The plasma frequency is Drude's, unscreened. All electrons are taken to have one mean free path λ, which isn't calculated. Correlations that make electrons heavier are left out."], "structure": {"cell": {"a": 12.414, "b": 5.47, "c": 8.866, "beta": 133.33}, "sites": [["Sr", "4i", 0.4702, 0, 0.2027], ["Pd", "4i", 0.1656, 0, 0.4138], ["Pd", "8j", 0.2394, 0.2563, 0.7423], ["Au", "2a", 0, 0, 0], ["Sb", "2c", 0, 0, 0.5]], "relaxed_in": "r²SCAN", "starting_structure": "a calculated one from the Alexandria database"}, "values": {"plasma_frequency_eV": 3.2, "rms_fermi_velocity_1e5_m_per_s": 4.91, "resistivity_times_mean_free_path_1e-16_ohm_m2": 24.5, "lowest_plasma_frequency_eV": 2.74, "highest_plasma_frequency_eV": 3.63, "resistivity_times_mean_free_path_along_best_axis_1e-16_ohm_m2": 20.3, "resistivity_times_mean_free_path_along_worst_axis_1e-16_ohm_m2": 33.2}, "ground_state": {"method": "r²SCAN", "program": "dft", "energy_above_hull_meV_per_atom": 87, "magnetic_order": "none"}, "notes_on_the_results": {"notes": ["The plasma frequency is 3.63 eV normal to the bc plane, 3.17 along b and 2.74 along c, with a root mean square of 3.20. On their own k-mesh, these sums have 0.36 states per eV and atom at the Fermi level.", "The resistivity times λ is 20.3 × 10⁻¹⁶ Ω m² at 3° from the normal to the bc plane, 23.3 along b and 33.2 at 3° from c, with a harmonic mean of 24.5."]}, "run_times": {"this_property": ["r²SCAN single point with band energies, 5 runs (10 atoms, 245 k-points): from 13 s (bands at 280 k-points) to 25 s (bands at 320 k-points) on 16 vCPUs (AMD EPYC), summing to 1.8 min.", "BoltzTraP2, band interpolation and Boltzmann transport, 3 runs (10 atoms, 5 bands): from 3 s (106 irreducible k-points) to 5 s (713 irreducible k-points) on 4 vCPUs (AMD EPYC), summing to 12 s.", "Together these used 29 vCPU-minutes."]}}